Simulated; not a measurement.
{"formula": "Na3YIn2O6", "space_group": "C2/m", "property": "Bader charges", "method": {"name": "r²SCAN, with Bader's analysis of the density", "program": "our DFT code", "known_error": "In our tests on over 100 crystals, our DFT code's and VASP's mean charges of an element differed by 0.01 e in the median, and by about 0.3 e at most, in perchlorates, where our DFT code's match a calculation with all the electrons."}, "notes": ["A Bader charge is not an oxidation state: in a salt it's usually smaller, and in an alloy it also counts how the atoms share the space.", "Our own script averages the atoms' charges, and gives any maximum of the density on a bond between two like atoms of a non-metal or metalloid to those atoms.", "The remaining notes are on the crystal's structure and ground state.", "The gap in r²SCAN is typically 20 to 30% too narrow, by our tests."], "structure": {"cell": {"a": 5.688, "b": 9.86, "c": 5.808, "beta": 108.94}, "sites": [["Na", "2a", 0, 0, 0], ["Na", "4g", 0, 0.3283, 0], ["Y", "2d", 0, 0.5, 0.5], ["In", "4h", 0, 0.1664, 0.5], ["O", "4i", 0.23, 0, 0.7167], ["O", "8j", 0.2423, 0.3292, 0.715]], "relaxed_in": "r²SCAN", "starting_structure": "a calculated one from the Alexandria database"}, "values": {"mean_charges_e": {"Na": 0.87, "Y": 2.19, "In": 1.86, "O": -1.42}, "mean_basin_volumes_Å3": {"Na": 8.2, "Y": 12.2, "In": 12.0, "O": 15.6}}, "ground_state": {"method": "r²SCAN", "program": "our DFT code", "energy_above_hull_meV_per_atom": 24, "magnetic_order": "none"}, "run_times": {"this_property": ["Our DFT code, r²SCAN single point with Bader charges (12 atoms, 294 k-points): 25 s on 4 vCPUs (Intel Xeon)."]}}